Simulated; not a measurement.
{"molecule": "NI", "what": "The cross section and rate for the ionisation of nitrogen monoiodide by electrons, with its polarisability, in the gas", "formula": "IN", "about": "Each species is calculated as one molecule in vacuum, in its lowest form found. Molecules are chosen to fill series, and some have never been made.", "series": ["The ions of MI, in the gas", "The ions of NX, in the gas", "The ions of NIₙ, in the gas"], "method": {"structure": "The lowest form found of the neutral, a triplet, from starts that the learned potential OrbMol-v2 proposed. It was relaxed in ωB97X-D3(BJ), in PySCF.", "cross_section": "The binary-encounter-Bethe (BEB) model of Kim and Rudd (Phys. Rev. A 50, 3954), a formula with no fitted constant, on the binding and kinetic energies of Hartree–Fock orbitals from PySCF 2.15.1. Those are in def2-TZVP. The level with the largest share (89%) of the orbital that ωB97X-D3(BJ)'s ion lacks is moved to ωB97M-V's vertical ionisation energy, as is any that lies above that, and the others keep Hartree–Fock's energies, which are often too deep. The rates depend strongly on those levels, so they're rougher than the peak. It's the total over all the ions that a collision gives, but leaves out excitation followed by autoionisation. Orbitals of like energies are listed together. Atoms beyond Ne have that basis uncontracted, and SBKJC core potentials, after Huo and Kim (Chem. Phys. Lett. 319, 576). Ionisation from those cores is left out.", "on_G₀W₀'s_levels": "The same sum, on ωB97X-D3(BJ)'s orbitals in that basis, with their binding energies from PySCF's G₀W₀ (density-fitted, by analytic continuation), and with no level moved. Each estimates a band of the photoelectron spectrum, without spin–orbit coupling, though beyond about 20 eV a real band often breaks up into satellites. Levels that DFT puts deeper than 40 eV only keep DFT's energies, and are marked so. A level's make-up is Löwdin's, in the free atoms' orbitals. Each spin has levels of its own, which only roughly stand for the ion's multiplets.", "dipole_and_polarisability": "ωB97M-V without its VV10 term, in PySCF, with all electrons in x2c-TZVPPall and diffuse functions. The polarisability is the electronic part alone, from the dipole in small static fields."}, "checks_against_measurements": ["On 13 measured peak cross sections of main-group molecules (etchants, CO2 and halides of Si, Ga, Ge and Sn), BEB on Hartree–Fock's levels is off by a mean of 1.54 Å² (20.6%), and it misses the limits that were set beforehand (20% in values, 50% in their differences, and 85% of those with the right sign). Its mean signed error is -9.8%, and its largest is 3.71 Å². Its differences between related molecules are 38% off, and 10 of the 11 that are clearly not zero have the right sign. On those 13, BEB on G₀W₀'s levels is off by 22.7%, and misses the limits too. On 7 more (alcohols, oxides of nitrogen and C2H2), which are too few to judge, the two are off by 12.5% and 20.6%, or 16.1% and 19.5% with a rough value for SiMe4.", "The rates, and the cross sections away from the peak, aren't checked.", "On 240 measured photoelectron bands up to 20 eV, of 50 small closed-shell molecules with no metal (matched in order), G₀W₀ is off by a mean of 0.24 eV (1.6%) and at most 1.0 eV, which passes the limit of 3% that was set beforehand. On 58 measured first bands of closed shells, many with heavy atoms, G₀W₀ is off by a mean of 0.15 eV (1.3%) and at most 0.5 eV, which passes the limit of 3% that was set beforehand. Radicals' aren't checked.", "On 16 measured polarisabilities (of hydrides, halides, three metallocenes and OsO4), ωB97M-V is off by a mean of 0.31 Å³ (3.6%), which passes the limit of 6% that was set beforehand, as do its trends. It had no case like this one, so this counts as unchecked."], "doubts": ["Some of these results are doubtful; see the notes after them."], "vertical_ionisation_energy_eV": {"ωB97M-V": 9.88, "PBE0-D3(BJ)": 9.94, "r²SCAN-D4": 9.91, "B2GP-PLYP-D3(BJ)": 9.99, "CCSD(T)": 9.69}, "Hartree–Fock_orbitals_[binding_eV,kinetic_eV,electrons]": [[10.5, 18.9, 2, "moved to the ionisation energy"], [11.1, 13.5, 2], [12.4, 31.6, 1], [14.6, 36.8, 1], [16.4, 45.9, 2], [20.9, 36.5, 1], [23.6, 21.8, 1], [27.8, 26.0, 1], [33.0, 53.4, 1], [425.9, 602.4, 2]], "BEB_cross_section_Å²": {"10 eV": 0.0208, "12 eV": 0.523, "15 eV": 1.59, "20 eV": 3.14, "30 eV": 5.03, "50 eV": 6.32, "70 eV": 6.42, "100 eV": 6.04, "200 eV": 4.58, "500 eV": 2.6, "1000 eV": 1.55}, "its_peak": {"eV": 63, "Å²": 6.44}, "BEB_rate_coefficient_for_Maxwellian_electrons_m³_per_s": {"kT = 2 eV": {"value": 2.6e-16, "with_the_methods'_highest_and_lowest_ionisation_energies": [2.5e-16, 2.8e-16]}, "kT = 3 eV": {"value": 2e-15, "with_the_methods'_highest_and_lowest_ionisation_energies": [1.9e-15, 2.1e-15]}, "kT = 5 eV": {"value": 1.2e-14, "with_the_methods'_highest_and_lowest_ionisation_energies": [1.1e-14, 1.2e-14]}, "kT = 10 eV": {"value": 5.3e-14, "with_the_methods'_highest_and_lowest_ionisation_energies": [5.2e-14, 5.4e-14]}}, "on_G₀W₀'s_levels": {"G₀W₀_levels_[binding_eV,kinetic_eV,electrons,make-up]": [[10.1, 27.7, 2, "71% I 5p, 29% N 2p"], [11.3, 15.2, 2, "86% I 5p"], [12.2, 34.6, 1, "50% N 2p, 33% I 5p"], [13.4, 36.3, 3, "65% N 2p, 29% I 5p"], [19.3, 36.8, 1, "42% N 2s, 42% I 5s"], [20.9, 29.3, 1, "64% I 5s, 26% N 2s"], [24.7, 28.6, 1, "49% I 5s, 38% N 2s"], [26.8, 43.3, 1, "61% N 2s, 27% I 5s"], [394.4, 601.6, 2, "100% N 1s", "DFT's"]], "BEB_cross_section_Å²": {"12 eV": 0.365, "15 eV": 1.44, "20 eV": 3.08, "30 eV": 5.14, "50 eV": 6.59, "70 eV": 6.74, "100 eV": 6.37, "200 eV": 4.86, "500 eV": 2.77, "1000 eV": 1.65}, "its_peak": {"eV": 64, "Å²": 6.75}, "BEB_rate_coefficient_for_Maxwellian_electrons_m³_per_s": {"kT = 2 eV": 2.1e-16, "kT = 3 eV": 1.8e-15, "kT = 5 eV": 1.1e-14, "kT = 10 eV": 5.3e-14}, "agreement": "Its first level, at 10.14 eV, is within 1% of ωB97M-V's vertical ionisation energy without its spin–orbit shift. Its peak is 5% above that on Hartree–Fock's levels, and its rate at kT = 3 eV is 10% below theirs."}, "in_ωB97M-V": {"dipole_moment_D": 1.72, "mean_polarisability_Å³": 6.22}, "atoms_in_ωB97X-D3(BJ)_Å": "N 0.000 0.000 0.000; I -1.816 -0.396 0.601", "notes_on_the_results": {"doubts": ["In ωB97M-V, NI⁺ at the neutral's structure is a mixture of spins (⟨S²⟩ is 1.19, against 0.75 for a pure doublet), and no energy is corrected for that."]}, "run_times": ["ωB97X-D3(BJ) relaxations of a neutral species, with its vibrations, and its single points in four functionals and with spin–orbit coupling, and its ions at that structure, its Hartree–Fock orbitals and its dipole in small fields, in PySCF (2 atoms): 97 s on 4 vCPUs (AMD EPYC).", "ωB97X-D3(BJ) single points of a neutral and its cation, with the neutral's Hartree–Fock orbitals and G0W0 levels, in PySCF (2 atoms): 14 s on 4 vCPUs (AMD EPYC)."]}